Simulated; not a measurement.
{"step": "SiH2OCH(CH3)2* → CH3CH(CH3)O* + SiH2*", "face": "C54-TiSi₂(111)", "about": "Part of a network of reactions for the thermal atomic layer deposition of TiSi2 on itself. The slab was cut from the crystal at rev-vdW-DF2's lattice (a = 4.805, b = 8.267, c = 8.541 Å), and is 6.9 Å thick, with its lowest 42% of atoms held and Si outermost. In rev-vdW-DF2 it had the lowest surface energy of 26 endings of 9 low-index faces that aren't polar, each in its smallest cell, at chemical potentials midway between those of the film's equilibria with its two neighbouring solids. In rev-vdW-DF2's tests of this slab with Cl, CO and an adatom, a finer k-mesh than the energies' moved an energy of adsorption by up to 0.01 eV (1.1%), a wider cell (where the site was the same) by 0.006 eV (0.5%), and more held layers by 0.04 eV (3.5%), where the percentages are of those energies' mean size. The film is taken to be this form of the crystal, though it may grow in another, or be amorphous.", "method": "Plane-wave PAW DFT in our DFT code. rev-vdW-DF2 made the structures and vibrations, from starts that learned potentials proposed, and r²SCAN+rVV10, optB88-vdW and RPBE are single points on those structures. optB88-vdW is close kin to rev-vdW-DF2, so their agreement shows little, and RPBE has no dispersion, so it binds large fragments too weakly. A star marks what is adsorbed. Each fragment is alone in its cell on a clean face, where a film that grows is crowded and rough. Energies are electronic, with no zero-point energy unless they say so. The slab is Ti24Si48, with its lowest 30 atoms held, in a cell of 1.36 nm² by 25 Å, with a dipole correction. Its k-mesh is 2×2 shifted for structures and 3×3 for energies, which are extrapolated from a Gaussian smearing of 0.2 eV. Each energy had a search for lower electronic states. rev-vdW-DF2's also tested for a magnet, and the other methods have spin only where it found one. Wavenumbers are with the slab held still, so by the reduced mass the stretch of a bond to one of its atoms is too low, by up to about half where that atom is much the lighter. Reactants and products are each at their lowest found, and apart, from runs that aren't among those timed here. Atoms count as bonded within 1.22 times the sum of their covalent radii plus 0.1 Å, and hollows of different stacking aren't told apart.", "search": "The learned potential PET-MAD began 18 scans and 40 guesses with the bonds half made, and refined the lowest, which it also tried at 24 other places. Another learned potential climbed from 32 copies of the lowest tops. DFT tried 4 of the lowest paths, and a lower one may exist. Moves between sites and conformers are taken to be faster than the step. One calculator jumped between all these structures, which is the likely cause of any warning on its trajectory's energy.", "known_errors": ["Against 15 barriers of small molecules on Ru, Rh, Ir and NiAl, derived from measurements (three are those of functionals that match molecular beams, one of them RPBE), the mean absolute error was 0.41 eV (46% of the mean size) in rev-vdW-DF2, 0.50 (55%) in r²SCAN+rVV10, 0.35 (39%) in optB88-vdW and 0.16 (18%) in RPBE. On average rev-vdW-DF2 put the 7 from the gas 0.56 eV (77%) too low, the 5 splittings on the surface 0.29 eV (31%) too low and the 3 recombinations 0.28 eV (22%) too high. In rev-vdW-DF2, 29 differences between them of over 0.2 eV (0.87 on average) were 58% off, and 86% had the right sign. So rev-vdW-DF2 missed our pass mark (0.2 eV and 25%, with differences under 50% off and 85% right in sign). RPBE met it. Trends between faces are barely tested. No measured case had a halogen, a precursor or a large ligand, or was on Mo or a silicide.", "A random 162 steps were searched again on PET-MAD alone, about three times as hard and from another seed. In rev-vdW-DF2 its top was over 0.1 eV lower (about 14% of a typical barrier) in 24, and that much higher in 11. Only 10 of the lower ones were converged saddles that lead to the products, and those were at most 0.5 eV lower.", "As a test of the program alone, VASP made r²SCAN+rVV10 single points on the same structures for 1099 steps of smaller fragments without spin. Its barriers differed from our DFT code's by a mean 0.004 eV (0.6% of their mean size), and by at most 0.03."], "outcome": "The top is a saddle that was converged on DFT's forces, with a negative curvature along its mode. DFT relaxations from its two sides gave the structures before and after it. Those could stop at 0.05 eV/Å, so either may be a shelf and no true minimum.", "top_above_the_reactants_eV": {"rev-vdW-DF2": 0.34, "r²SCAN+rVV10": 0.38, "optB88-vdW": 0.35, "RPBE": 0.22, "range": "0.16 eV, 50% of their mean size (0.04 eV without RPBE)"}, "reaction_energy_eV": {"rev-vdW-DF2": 0.18, "r²SCAN+rVV10": 0.13, "optB88-vdW": 0.22, "RPBE": 0.28, "range": "0.15 eV, 74% of their mean size (0.09 eV without RPBE)", "signs": "agree"}, "rates": {"about": "By transition-state theory, at kT/h over the highest in free energy of the top and the two sides, with no tunnelling, diffusion or count of equivalent paths. Where two fragments meet, a constant is per site, and is to be multiplied by both coverages. The adsorbate's atoms vibrate harmonically on a rigid slab, with imaginary modes and those under 50 cm⁻¹ raised to that, which understates the entropy of what is loosely bound.", "°C": [200, 300, 400], "forward": {"rev-vdW-DF2_zero_point_change_to_the_top_eV": -0.05, "rev-vdW-DF2_prefactor_over_the_top_at_300_°C_per_s": "7.4e+12", "log10_rate_constant_per_s": {"rev-vdW-DF2": [9.6, 10.2, 10.7], "r²SCAN+rVV10": [9.2, 9.9, 10.4], "optB88-vdW": [9.6, 10.2, 10.7], "RPBE": [10.8, 11.3, 11.6], "range": [1.6, 1.4, 1.2], "range_without_RPBE": [0.4, 0.3, 0.3]}}, "backward": {"rev-vdW-DF2_zero_point_change_to_the_top_eV": 0.0, "rev-vdW-DF2_prefactor_over_the_top_at_300_°C_per_s": "4.1e+12", "log10_rate_constant_per_s": {"rev-vdW-DF2": [10.8, 11.2, 11.4], "r²SCAN+rVV10": [9.9, 10.3, 10.7], "optB88-vdW": [11.3, 11.5, 11.7], "RPBE": [13.0, 13.1, 13.0], "range": [3.1, 2.8, 2.3], "range_without_RPBE": [1.4, 1.2, 1.0]}}}, "in_rev-vdW-DF2": {"apart": {"SiH2OCH(CH3)2*": "O to 1 Si; Si to 1 Si and 1 Ti", "CH3CH(CH3)O*": "O to 1 Si and 1 Ti", "SiH2*": "Si to 2 Si and 1 Ti"}, "along_the_path": {"before": {"eV_against_the_top_on_the_structures_mesh": -0.33, "parting_O11–Si12_Å": 1.83, "bonded": "O to 1 Si; Si to 1 Si and 1 Ti"}, "top": {"eV_against_the_top_on_the_structures_mesh": 0.0, "parting_O11–Si12_Å": 2.69, "bonded": "O to 1 Si; Si to 1 Si and 1 Ti"}, "after": {"eV_against_the_top_on_the_structures_mesh": -0.04, "parting_O11–Si12_Å": 3.4, "bonded": "O to 1 Si; Si to 2 Si and 1 Ti"}}, "at_the_top": {"bonds_to_the_slab_Å": {"O11–Si(s)": [1.69], "Si12–Si(s)": [2.47], "Si12–Ti(s)": [2.51]}, "own_bonds_Å": {"C1–C5": 1.52, "C5–C7": 1.52, "C5–O11": 1.45, "Si12–H13": 1.5, "Si12–H14": 1.5}, "bader_charge_e": -0.82, "bader_charges_e": {"C1": 0.03, "C5": 0.47, "C7": 0.03, "O11": -1.34, "Si12": 1.29}, "work_function_eV": {"clean": 4.68, "with_it": 4.44}, "d_band_centre_of_the_bonded_atoms_when_clean_eV": 1.13, "largest_move_of_a_slab_atom_Å": 0.36, "wavenumbers_cm-1": "25i 32 42 68 83 144 171 225 242 287 308 409 415 449 459 587 627 832 903 918 921 927 1084 1126 1156 1309 1317 1348 1364 1425 1429 1439 1451 2083 2098 2811 2935 2942 3005 3011 3013 3017", "structure_Å": "C1 0.00 0.00 3.69; H2 -0.71 0.67 3.19; H3 -0.56 -0.70 4.33; H4 0.66 0.61 4.33; C5 0.82 -0.77 2.67; H6 1.35 -0.05 2.01; C7 1.83 -1.73 3.28; H8 1.32 -2.48 3.90; H9 2.39 -2.25 2.49; H10 2.54 -1.18 3.91; O11 -0.08 -1.54 1.84; Si12 -1.76 -3.61 1.44; H13 -2.56 -2.81 2.42; H14 -1.07 -4.68 2.25; Si(s) -0.33 -1.22 0.20; Ti(s) -1.67 -3.13 -1.02; Si(s) -3.30 -4.97 0.07"}}, "notes": ["In RPBE the top lies below the reactants or the products, so the barrier is only the rise to the higher of those."], "run_times": ["a search for a fragment's poses with the learned potential PET-MAD (86 atoms): 547 s on 16 vCPUs (AMD EPYC).", "a search for a step's saddles with the learned potential PET-MAD (86 atoms): 1,713 s on 16 vCPUs (Intel Xeon).", "rev-vdW-DF2 search for a saddle and its ends in our DFT code, with the learned potential PET-MAD choosing the steps, 2 runs (86 atoms): 101 to 1,137 s each on 16 vCPUs (AMD EPYC, Intel Xeon).", "rev-vdW-DF2 relaxation of a slab in our DFT code (72 atoms): 25 s on 16 vCPUs (AMD EPYC).", "rev-vdW-DF2 single point on a slab in our DFT code, with a search for lower electronic states, 3 runs (72 to 86 atoms): 14 to 317 s each on 16 vCPUs (AMD EPYC, Intel Xeon).", "r²SCAN+rVV10 single point on a slab in our DFT code, with a search for lower electronic states, 2 runs (72 to 86 atoms): 85 to 305 s each on 16 vCPUs (AMD EPYC).", "optB88-vdW single point on a slab in our DFT code, with a search for lower electronic states, 2 runs (72 to 86 atoms): 27 to 77 s each on 16 vCPUs (AMD EPYC).", "RPBE single point on a slab in our DFT code, with a search for lower electronic states, 2 runs (72 to 86 atoms): 19 to 50 s each on 16 vCPUs (AMD EPYC).", "searches for saddles and their ends with a learned potential, and not DFT (86 atoms): 23 s on one shared H100.", "rev-vdW-DF2 force constants of an adsorbate by finite differences in our DFT code, 3 runs (86 atoms): 288 to 481 s each on 16 vCPUs (AMD EPYC)."]}